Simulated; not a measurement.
{"formula": "Sr2InNbO6", "space_group": "P2_1/c", "property": "effective masses", "method": {"name": "r²SCAN without spin–orbit coupling or phonons, as the bare bands' conductivity masses, averaged over each edge's carriers at 300 K", "program": "The DFT code and BoltzTraP2 26.3.1", "known_error": "In our tests against HSE06 with spin–orbit coupling, r²SCAN's mean masses were 8% off for the electrons of 12 semiconductors and 13% off for the holes of nine, which were mostly too light."}, "notes": ["A carrier's mass is the harmonic mean over directions.", "The distance to the next band is the least at one k-point, among the states within 0.1 eV of the edge.", "A density-of-states mass gives the effective density of states at 300 K, and can lie under the conductivity mass where a band isn't parabolic.", "Coordinates of k are in the reciprocal axes of the conventional cell.", "The remaining notes are on the crystal's structure and ground state.", "In a wide-gap oxide of Ti, V, Nb, Ta, Mo or W, the gap in r²SCAN is typically 0 to 15% below the measured edge of absorption, by our tests."], "caution": "The crystal's structure or ground state is in some doubt; see the notes after the results.", "structure": {"cell": {"a": 5.735, "b": 5.77, "c": 9.946, "beta": 125.29}, "sites": [["Sr", "4e", 0.2435, 0.0303, 0.7496], ["In", "2a", 0, 0, 0], ["Nb", "2d", 0.5, 0, 0.5], ["O", "4e", 0.1909, 0.206, 0.4646], ["O", "4e", 0.2578, 0.7258, 0.4622], ["O", "4e", 0.3301, 0.0163, 0.2605]], "relaxed_in": "r²SCAN", "starting_structure": "a measured one from the Crystallography Open Database"}, "values": {"electron_mass_mₑ": 1.8, "electron_masses_by_direction_mₑ": {"along b": 1.4, "at 14° from c": 1.6, "at 14° from the normal to the bc plane": 3.1}, "electron_density_of_states_mass_mₑ": 1.6, "effective_density_of_conduction_states_at_300_K_per_cm3": 5e+19, "conduction_bottom_at": "Γ", "distance_to_the_next_conduction_band_eV": 0.0, "hole_mass_mₑ": 2.9, "hole_masses_by_direction_mₑ": {"at 12° from the normal to the bc plane": 2.7, "at 12° from c": 3.0, "along b": 3.2}, "hole_density_of_states_mass_mₑ": 7.2, "effective_density_of_valence_states_at_300_K_per_cm3": 4.8e+20, "valence_top_at": "near k = (0.29, 0.27, −0.33)", "distance_to_the_next_valence_band_eV": 0.0}, "ground_state": {"method": "r²SCAN", "program": "dft", "energy_above_hull_meV_per_atom": 0, "magnetic_order": "none"}, "notes_on_the_results": {"notes": ["The remaining notes are on the crystal's structure and ground state.", "Learned potentials relaxed some other structures of this formula and put them higher, and DFT didn't calculate them, so one may still be lower."]}, "run_times": {"this_property": ["r²SCAN single point with band energies, 5 runs (20 atoms, 36 k-points): from 6 s (bands at 63 k-points) to 41 s (bands at 293 k-points) on 16 vCPUs, summing to 2.1 min.", "r²SCAN single point with band energies (20 atoms, 36 k-points, bands at 1 k-point): 11 s on 4 vCPUs (Intel Xeon).", "BoltzTraP2, band interpolation and Boltzmann transport (20 atoms, 15 bands, 586 irreducible k-points): 8 s on 4 vCPUs (Intel Xeon).", "Together these used 35 vCPU-minutes."]}}